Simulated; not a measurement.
{"formula": "Rb2KHoF6", "space_group": "P2_1/c", "property": "vacancy", "of": {"defect": "F vacancy", "site": ["F", "4e", 0.2656, 0.7356, 0.4471], "charge": 0}, "method": {"name": "r²SCAN supercell, relaxed in a fixed cell", "program": "our DFT code", "known_error": "In 25 pure metals the vacancy's energy was 0.3 eV from the measured one on average and up to 1.1 eV off, and five vacancies other than O's in compounds with a gap were 0.2 to 1.1 eV too low; no alloy or metallic compound was checked, and of magnetic compounds only two oxides, whose O vacancies were 0.3 and 0.9 eV too high."}, "notes": ["It is in a supercell of 80 atoms that repeats every 12.9 Å.", "The 4f electrons of Ho are held in the core, so a vacancy's electrons or holes can't change their number here. If they do in the real crystal, the vacancy takes less energy.", "In the compound the chemical potential of F is at most its element's, and wherever it is lower, the vacancy costs less by as much.", "Only the neutral defect was calculated, though in a crystal with a gap a charged one may cost less.", "An element's sites are numbered in the order in which the structure lists them.", "The remaining notes are on the crystal's structure and ground state.", "Ho is calculated as trivalent, with its 4f electrons held in the core, so their moment and levels are left out. Its PAW file is pslibrary's, regenerated with an added f projector that was set by agreement with VASP.", "The gap in r²SCAN is usually too narrow, but the 4f levels that are left out, above all Pr's and Tb's, can really lie inside a wide gap, and make the real one narrower still."], "structure": {"cell": {"a": 6.458, "b": 6.621, "c": 11.185, "beta": 124.97}, "sites": [["Rb", "4e", 0.2357, 0.0447, 0.7485], ["K", "2a", 0, 0, 0], ["Ho", "2d", 0.5, 0, 0.5], ["F", "4e", 0.1911, 0.1859, 0.4591], ["F", "4e", 0.2656, 0.7356, 0.4471], ["F", "4e", 0.3628, 0.0358, 0.2743]], "relaxed_in": "r²SCAN", "starting_structure": "a calculated one from the Open Quantum Materials Database"}, "values": {"formation_energy_with_its_atom_put_in_its_element_eV": 6.73, "the_same_with_no_atom_moved_eV": 6.78, "element_as": "F₂ molecules", "change_of_net_moment_without_4f_moments_muB": 1.0}, "ground_state": {"method": "r²SCAN", "program": "our DFT code", "energy_above_hull_meV_per_atom": 0, "magnetic_order_without_4f_moments": "none"}, "notes_on_the_results": {"notes": ["Of the sites that DFT relaxed, the cheapest is F2.", "Relaxing moves the nearest atom, Ho, by 0.06 Å outwards.", "The crystal's gap in r²SCAN is 7.33 eV, and the vacancy leaves 1.0 electrons in it, about 5.8 eV above the valence band. Its empty levels lie down to about 0.1 eV under the conduction band.", "A learned potential (PET-OMat) gave DFT its first guesses. It also pushed the atoms around this vacancy to look for other minima, and the lowest that it reached in that way led DFT to the same energy as another starting structure. Also relaxed: F1, 0.02 eV higher (its largest move is Rb's 0.21 Å and its highest filled level lies about 5.8 eV above the valence band); F3, 0.02 eV higher (its largest move is Rb's 0.18 Å and its highest filled level lies about 5.8 eV above the valence band)."]}, "run_times": {"this_property": ["The learned potential PET-OMat, relaxations of a supercell with a vacancy (79 atoms, 3 defect positions): 2.1 min on 16 vCPUs (AMD EPYC).", "Our DFT code, r²SCAN relaxation in a fixed cell, 11 runs (4 k-points): from 32 s (80 atoms, 5 steps) to 81 s (79 atoms, 11 steps) on 16 vCPUs (AMD EPYC), summing to 10 min.", "Our DFT code, r²SCAN single point, 16 runs (79 atoms, spin-polarised): from 29 s (4 k-points) to 85 s (12 k-points) on 16 vCPUs (AMD EPYC), summing to 13 min.", "Our DFT code, r²SCAN single point, 2 runs (20 atoms): 14 s (16 k-points) and 22 s (48 k-points) on 4 vCPUs (AMD EPYC).", "Together these used 6.6 vCPU-hours.", "Its runs, timed or not, include those on the perfect crystal, but not any shared ones behind its element's energy."]}}